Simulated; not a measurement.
{"formula": "BaC2O4", "space_group": "P-1", "property": "orbital make-up of the electronic states", "method": {"name": "r²SCAN, with Löwdin's projections of the states", "program": "our DFT code", "known_error": "In our tests on 61 crystals, our DFT code and VASP agreed within 0.05 eV on a centre and 1 point on a share nine times in ten, but another choice of orbitals often changes a share by 10 to 60% of itself, and typically moves a centre by 0.1 eV, or by 0.3 for an early metal's d and 0.7 for a metal's p."}, "notes": ["Our DFT code projects the states on free atoms' orbitals, made orthogonal by Löwdin's method, and our own script averages over energy, so counts and shares are approximate.", "A shell's centre is the mean energy of the middle 80% of its filled states, over all its element's atoms, and its marks are the means around their 10% and 90% points. Its count includes its share of the bonds, so a formally empty shell has one too.", "Energies are from the valence-band top, and states are counted down to −12 eV, or −17 for Ba 5p. A shell may have gaps between its marks, so its centre is a mean and needn't be a level. Weight in a distant band can pull a mark far out, and the centre too.", "The shares of the highest filled and the lowest empty state are means over any states that are degenerate with them. Those within 0.3 eV can differ, since a flatter band nearby can outweigh that state.", "The rest of the states lies in shells that aren't named, such as most elements' outer s, or in no orbital, as between the atoms. Most metals' empty p shells aren't projected on, so their neighbours' counts and shares take in part of that weight.", "The empty d shell of Ba is projected on for the shares, and not for the counts.", "The d shell of Ba is wide enough to take in part of the neighbours' states, so its weight in the filled states can be too high.", "These states are calculated without spin–orbit coupling, which would split Ba 5p.", "The remaining notes are on the crystal's structure and ground state.", "The gap in r²SCAN is typically 20 to 30% too narrow, by our tests."], "caution": "Some of these results are doubtful; see the notes after them.", "values": {"filled_shells": {"Ba 5p": {"electrons_per_atom": 6.0, "centre_eV": -10.5, "lower_mark_eV": -10.9, "upper_mark_eV": -8.7}, "C 2p": {"electrons_per_atom": 1.9, "centre_eV": -6.25, "lower_mark_eV": -10.5, "upper_mark_eV": -2.9}, "O 2p": {"electrons_per_atom": 4.8, "centre_eV": -3.1, "lower_mark_eV": -6.9, "upper_mark_eV": -0.4}}, "shares_within_0.3_eV_of_the_valence_band_top_percent": {"O 2p": 81, "C 2p": 8, "Ba 5d": 3, "the rest": 8}, "shares_within_0.3_eV_of_the_conduction_band_bottom_percent": {"C 2p": 47, "O 2p": 44, "Ba 5d": 5, "the rest": 4}, "shares_of_the_highest_filled_state_percent": {"O 2p": 80, "C 2p": 10, "Ba 5d": 1, "the rest": 9}, "shares_of_the_lowest_empty_state_percent": {"C 2p": 47, "O 2p": 44, "Ba 5d": 5, "the rest": 3}}, "structure": {"cell": {"a": 4.551, "b": 5.12, "c": 8.813, "alpha": 79.38, "beta": 87.11, "gamma": 84.91}, "sites": [["Ba", "2i", 0.1458, 0.5073, 0.2532], ["C", "2i", 0.3659, 0.9994, 0.5601], ["C", "2i", 0.3703, 0.1009, 0.0174], ["O", "2i", 0.2025, 0.2124, 0.552], ["O", "2i", 0.2084, 0.0333, 0.1349], ["O", "2i", 0.3376, 0.7867, 0.6538], ["O", "2i", 0.3426, 0.3215, 0.9267]], "relaxed_in": "r²SCAN", "starting_structure": "a calculated one from the Materials Project"}, "ground_state": {"method": "r²SCAN", "program": "our DFT code", "energy_above_hull_meV_per_atom": 77, "magnetic_order": "none"}, "notes_on_the_results": {"notes": ["What a shell has below the lowest energy that is counted, as in the 2s bands of N, O and F, is left out, so its count can be short. That limit may run through a band here, so the marks and centres of C 2p may depend on it.", "The highest energy at which Ba 5p holds most of the states is −9.69 eV, and the next band begins 2.40 eV above that.", "The remaining notes are on the crystal's structure and ground state.", "The crystal's relaxation began in space group P-1 with 28 atoms in the primitive cell, and ended within 0.03 Å of a smaller cell in that group."]}, "run_times": {"this_property": ["Our DFT code, r²SCAN single point with density of states, 2 runs (14 atoms, 90 k-points, 924-point k-mesh for the density of states): 29 to 54 s each on 16 vCPUs.", "Of these, the runs added for the analysis of the shells (methods run: r²SCAN) used 7.7 vCPU-minutes.", "Of these, the runs added for the analysis of the band edges (methods run: r²SCAN) used 14 vCPU-minutes.", "A calculation may also rest on runs that weren't added for it."]}}